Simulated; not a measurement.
{"material": "amorphous Ge₁₂Se₅₀Te₃₈", "nominal_atomic_percent": {"Ge": 12.0, "Se": 50.0, "Te": 38.0}, "how_its_cells_were_made": "A learned potential (a NEP) cooled 6 melts of about 100 atoms (starting temperature 1200 K) at 0.7 K/ps, under 0.3 GPa, and another, PET-MAD, annealed them. VASP, in r²SCAN+rVV10 without spin, then relaxed each glass's atoms and volume at 0 K. The melts were cooled under a load, which was chosen to bring six trial glasses near their measured densities. So fast a quench leaves more disorder than a real glass has, and the composition may really crystallise or unmix.", "cell": "Number 1 of 6. One cell's values scatter about the glass's.", "atoms_in_the_cell": {"Ge": 12, "Se": 50, "Te": 38}, "structure": {"method": "A learned potential's quench, last relaxed in r²SCAN+rVV10 by our DFT code.", "cubic_cell_side_angstrom": 14.772, "positions_angstrom": {"Ge": [[2.25, 4.11, 9.63], [2.34, 12.17, 14.01], [13.95, 0.58, 5.72], [14.2, 12.51, 7.64], [11.55, 9.38, 10.75], [6.44, 0.05, 8.03], [8.11, 2.75, 9.11], [3.32, 14.36, 1.13], [9.27, 3.77, 11.68], [11.58, 1.37, 12.39], [6.13, 8.47, 8.79], [3.5, 6.71, 2.93]], "Se": [[13.25, 4.01, 6.67], [4.73, 8.02, 6.94], [10.3, 11.36, 11.16], [2.33, 10.62, 4.98], [1.96, 6.57, 4.73], [13.61, 0.99, 13.43], [12.77, 10.96, 0.53], [5.77, 14.3, 10.35], [11.8, 12.57, 7.76], [4.19, 1.77, 0.71], [2.3, 6.59, 0.85], [0.22, 13.25, 5.51], [5.48, 5.8, 13.68], [1.45, 10.02, 14.49], [9.23, 3.03, 2.53], [0.65, 3.22, 11.09], [9.8, 1.98, 7.69], [10.56, 7.43, 11.7], [4.92, 4.77, 2.78], [5.97, 10.77, 9.46], [2.11, 3.43, 7.39], [0.3, 10.33, 8.03], [11.27, 0.08, 10.42], [11.94, 8.87, 8.45], [3.34, 13.87, 3.44], [9.7, 0.99, 13.91], [11.2, 12.84, 5.47], [7.31, 10.95, 5.87], [2.28, 6.43, 9.23], [13.87, 1.21, 8.05], [8.23, 1.94, 4.39], [6.12, 2.4, 7.83], [1.13, 13.85, 0.36], [8.03, 1.78, 11.34], [8.44, 8.11, 8.38], [10.95, 6.2, 1.99], [9.27, 4.89, 13.8], [11.6, 3.57, 11.46], [11.77, 9.81, 4.39], [13.57, 9.79, 11.88], [8.78, 14.48, 7.86], [4.92, 13.6, 6.76], [0.27, 14.2, 9.13], [8.48, 5.0, 9.77], [4.88, 8.55, 3.48], [5.07, 7.22, 10.56], [4.57, 12.74, 14.62], [1.91, 12.59, 11.72], [11.21, 4.84, 7.45], [0.29, 2.19, 4.37]], "Te": [[2.81, 10.87, 8.32], [3.62, 0.8, 10.52], [4.19, 2.34, 4.86], [3.96, 11.29, 3.12], [5.53, 5.61, 6.61], [8.48, 8.59, 5.83], [10.71, 5.84, 4.63], [6.32, 8.88, 1.24], [13.45, 7.83, 14.24], [11.46, 13.1, 14.64], [6.87, 5.66, 4.24], [7.74, 9.61, 13.36], [12.89, 7.6, 5.11], [14.52, 5.63, 12.66], [4.56, 3.39, 10.74], [13.48, 6.01, 1.68], [11.44, 0.57, 4.94], [2.95, 10.36, 11.0], [8.58, 11.98, 2.81], [3.4, 8.34, 14.17], [8.77, 12.37, 0.1], [12.56, 12.73, 10.91], [10.44, 8.48, 14.0], [13.4, 11.22, 2.99], [8.09, 11.59, 8.18], [10.58, 0.95, 1.57], [3.12, 0.89, 7.06], [0.43, 7.75, 10.68], [7.13, 7.06, 12.19], [12.84, 3.55, 4.11], [2.61, 2.55, 13.49], [8.76, 9.22, 2.57], [7.22, 4.45, 0.46], [0.85, 8.81, 3.96], [13.0, 6.65, 9.05], [6.09, 0.68, 3.73], [13.39, 3.42, 0.01], [1.08, 2.8, 1.06]]}}, "density": {"method": "The volume that VASP's r²SCAN+rVV10 gave after the learned potential's quench.", "known_error": "It was about 4% under the measured density in 32 chalcogenide glasses and films.", "g_per_cm3": 4.98}, "thermal_conductivity": {"method": "Calculated by the harmonic theory of Allen and Feldman, in r²SCAN+rVV10 without spin, by our plane-wave PAW DFT code. That relaxed the cell's atoms again at its volume, to 0.003 eV/Å, and found its force constants by perturbation theory, at 300 eV and Γ. They were interpolated to 4×4×4 wavevectors. The long-ranged forces of the Born charges are left out in this cell, where the filled and empty levels at that k-point, which may be a defect's, lie within 0.5 eV, and the levels there are smeared by 0.05 eV. A mode's diffusivity sums its couplings to the others by the heat flux, and we gave that sum's delta function a Gaussian's standard deviation of 0.32 meV, which is four spacings of the lower half of the modes. The modes have Bose–Einstein statistics, and the structure is frozen at every temperature. Anharmonicity, the long free paths of sound waves, any electrons' heat and a film's interfaces are left out.", "known_error": "It usually reads low, and it failed its check on changes. For about 35 chalcogenide glasses and films at room temperature, it gave a median of about 0.75 of the measured value, and 0.6 to 1.15 for eight in ten. Most bulk selenides read about 0.7, as did Ge₂Sb₂Te₅, the best-measured film, while one laboratory's films and two Te-rich glasses mostly read high. It followed the changes among bulk Ge–Ga–Se glasses, but among like tellurides it did worse than assuming none. Other temperatures are unchecked, and many such glasses soften or crystallise below 600 K.", "at_300_k_w_per_m_k": 0.132, "along_x_y_and_z_at_300_k_w_per_m_k": [0.118, 0.145, 0.135], "by_temperature_w_per_m_k": {"100 K": 0.124, "150 K": 0.129, "200 K": 0.131, "250 K": 0.132, "300 K": 0.132, "400 K": 0.133, "500 K": 0.133, "600 K": 0.133}}, "run_times": ["r²SCAN+rVV10 relaxation, perturbation theory and Allen–Feldman sums in our DFT code (100 atoms): 3,326 s on 16 vCPUs (AMD EPYC)."]}